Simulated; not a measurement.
{"formula": "CaMg2Cu", "space_group": "P4/nmm", "property": "electric field gradients and quadrupole couplings", "method": {"name": "r²SCAN", "program": "dft", "known_error": "In our tests on 74 crystals, 83 quadrupole couplings of various elements lay typically 10% from the measured ones, and within 25% four times in five, though small ones can be far off."}, "notes": ["The gradients are for atoms at rest. Vzz is the tensor's principal value of largest size. A coupling is the size of eQVzz/h, for the isotope's tabulated quadrupole moment Q (Stone, IAEA, INDC(NDS)-0833, 2021). A site's number counts its element's sites in the structure's order."], "caution": "Some of these results are doubtful; see the notes after them.", "structure": {"origin_choice": 2, "cell": {"a": 4.14, "c": 10.874}, "sites": [["Ca", "2c", 0.25, 0.25, 0.2538], ["Mg", "2a", 0.75, 0.25, 0], ["Mg", "2c", 0.25, 0.25, 0.5759], ["Cu", "2c", 0.25, 0.25, 0.833]], "relaxed_in": "r²SCAN", "starting_structure": "a calculated one from the Alexandria database"}, "values": {"sites": {"Ca": {"Vzz_1e21_V_per_m2": 1.71, "asymmetry": 0.0, "isotope": "43Ca", "quadrupole_coupling_size_MHz": 1.69, "highest_NQR_line_MHz": 0.361}, "Mg1": {"Vzz_1e21_V_per_m2": -0.49, "asymmetry": 0.0, "isotope": "25Mg", "quadrupole_coupling_size_MHz": 2.38, "highest_NQR_line_MHz": 0.713}, "Mg2": {"Vzz_1e21_V_per_m2": -0.89, "asymmetry": 0.0, "isotope": "25Mg", "quadrupole_coupling_size_MHz": 4.31, "highest_NQR_line_MHz": 1.29}, "Cu": {"Vzz_1e21_V_per_m2": -1.86, "asymmetry": 0.0, "Vzz_axis": "along c (towards a neighbouring Mg)", "isotope": "63Cu", "quadrupole_coupling_size_MHz": 9.89, "highest_NQR_line_MHz": 4.95}}}, "ground_state": {"method": "r²SCAN", "program": "dft", "energy_above_hull_meV_per_atom": 72, "magnetic_order": "none"}, "notes_on_the_results": {"notes": ["At Cu, a coarser mesh of k-points changes the gradient by 7%.", "By Löwdin's projections, Cu's d orbitals hold 9.83 electrons, and dxy + dx²−y² − (dxz + dyz)/2 − dz² is 0.00, with z along the axis of Vzz. These counts move charge from anions to cations, so they compare only between sites with like neighbours, and to about 0.03 electron. A positive imbalance makes Vzz more positive, but uneven p orbitals, which aren't counted, often outweigh it.", "At Ca, Mg1 and Mg2, a coarser mesh of k-points may change the gradient by up to a quarter, or by 0.04 × 10²¹ V/m² where it is small.", "The remaining notes are on the crystal's structure and ground state.", "Another structure of this formula, one from OQMD in space group Cmcm, lies 59 meV per atom below the crystal."]}, "run_times": {"this_property": ["r²SCAN single point with electric field gradients (8 atoms, 2,250 k-points): 19 s on 16 vCPUs (Intel Xeon).", "r²SCAN single point with electric field gradients (8 atoms, 968 k-points): 28 s on 4 vCPUs (Intel Xeon).", "r²SCAN single point (8 atoms, 432 k-points): 26 s on 4 vCPUs (Intel Xeon).", "Together these used 8.7 vCPU-minutes."]}}